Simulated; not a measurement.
{"formula": "CaHf7O15", "space_group": "P1", "property": "relaxed structure and formation energy", "method": {"name": "r²SCAN", "program": "dft", "known_error": "On oxides and halides in our tests, it missed measured formation enthalpies by 0.07 eV per atom and volumes by 1% on average. Its competing phases and elements may have used any of our builds. Put on one zero, their energies agreed within 0.13 meV per atom in nine of ten, but about one magnetic run in fifty ended in another state."}, "notes": ["A learned potential took the relaxation's first steps, and DFT finished it. No distortion of lower symmetry was looked for, except any that an order of spins or orbitals brings, so the crystal may be unstable against one.", "The values with spin–orbit coupling rest on a further run, with no atom moved. All the others leave it out.", "The hull is built from a list of measured and predicted phases of these elements, in the same method. Most of those were relaxed by a learned potential and then loosely by DFT, which in a few left the potential's cell as it was.", "In our tests the cohesive energies of 22 transition metals missed by 0.4 eV per atom on average, and a compound carries its elements' errors in proportion.", "A label such as Ca1 counts that element's sites, in the structure's order.", "The formation energy is relative to fcc Ca, hcp Hf and O₂ molecules.", "Our list of phases has no other structure of this formula, so none was compared.", "The gap in r²SCAN is typically 20 to 30% too narrow, by our tests."], "values": {"formation_energy_eV_per_atom": -3.712, "energy_above_hull_meV_per_atom": 58, "cohesive_energy_eV_per_atom": 7.59, "band_gap_eV": 4.72, "gap_is_direct": false, "least_direct_gap_eV": 4.75, "density_g_per_cm3": 9.46, "volume_Å3_per_atom": 11.67, "magnetic_order": "none", "formation_energy_with_spin_orbit_eV_per_atom": -3.707, "band_gap_with_spin_orbit_eV": 4.72, "least_direct_gap_with_spin_orbit_eV": 4.74, "dimensions_of_bonding": 3, "is_polar": true, "nearest_neighbours_Å": {"Hf–O": 2.0, "Ca–O": 2.31}, "neighbours": {"Ca1 and Ca2": "8 O at 2.31 to 2.70 Å [distorted CaO₈ cube]", "Hf1, Hf6, Hf9 and Hf14": "7 O at 2.04 to 2.19 Å", "Hf2 and Hf12": "8 O at 2.02 to 2.63 Å", "Hf3": "8 O (7 at 2.03 to 2.37 and 1 at 2.69 Å) [distorted HfO₈ cube]", "Hf4, Hf5, Hf7, Hf8, Hf10 and Hf11": "7 O at 2.01 to 2.54 Å [more O from 3.07 Å]", "Hf13": "7 O (6 at 2.00 to 2.28 and 1 at 2.62 Å) [1 more O at 2.74 Å]", "O1, O2, O8, O9, O11, O20, O23 and O29": "3 Hf at 2.02 to 2.28 Å and 1 Ca at 2.31 to 2.47 Å", "O3, O22 and O28": "3 Hf at 2.01 to 2.39 Å and 1 Ca at 2.47 to 2.70 Å", "O4 and O27": "3 Hf (2 at 2.03 to 2.13 and 1 at 2.53 to 2.54 Å, the nearest two 139 to 140° apart) and 1 Ca at 2.41 to 2.48 Å", "O5 and O26": "4 Hf at 2.10 to 2.19 Å", "O6": "4 Hf (3 at 2.07 to 2.12 and 1 at 2.42 Å)", "O7, O12 and O15": "4 Hf (3 at 2.05 to 2.17 and 1 at 2.49 to 2.69 Å)", "O10 and O21": "3 Hf at 2.21 to 2.28 Å and 1 Ca at 2.46 to 2.48 Å", "O13 and O19": "3 Hf at 2.01 to 2.24 Å", "O14 and O17": "4 Hf at 2.10 to 2.41 Å", "O16 and O18": "4 Hf at 2.10 to 2.37 Å", "O24": "4 Hf (3 at 2.02 to 2.11 and 1 at 2.63 Å)", "O25": "3 Hf (1 at 2.05 and 2 at 2.09 Å)", "O30": "3 Hf (1 at 2.00, 1 at 2.10 and 1 at 2.28 Å) and 1 Ca at 2.46 Å"}, "shortest_distances_of_other_pairs_Å": {"Hf–Hf": 3.38, "Ca–Hf": 3.49}, "lowest_mixture_of_other_formulas": [{"formula": "HfO2", "space_group": "P2_1/c", "share_of_atoms": 0.783, "formation_energy_eV_per_atom": -3.802, "structure_is_from": "the Materials Project"}, {"formula": "CaHfO3", "space_group": "Pnma", "share_of_atoms": 0.217, "formation_energy_eV_per_atom": -3.654, "structure_is_from": "the Materials Project"}], "energy_above_that_mixture_meV_per_atom": 58}, "structure": {"cell": {"a": 7.2, "b": 7.319, "c": 10.192, "alpha": 90.66, "beta": 90.56, "gamma": 90.11}, "sites": [["Ca", "1a", -0.0003, 0, 0.0006], ["Ca", "1a", 0.0101, 0.5025, 0.5091], ["Hf", "1a", 0.0153, 0.4987, 0.0156], ["Hf", "1a", 0.2503, 0.7672, 0.2568], ["Hf", "1a", 0.2529, 0.2671, 0.2646], ["Hf", "1a", 0.2577, 0.2552, 0.7644], ["Hf", "1a", 0.2635, 0.7178, 0.7602], ["Hf", "1a", 0.4896, 0.5013, 0.0157], ["Hf", "1a", 0.5028, 0.5268, 0.4901], ["Hf", "1a", 0.5056, 0.023, 0.0205], ["Hf", "1a", 0.516, 0.001, 0.4946], ["Hf", "1a", 0.7457, 0.2118, 0.7497], ["Hf", "1a", 0.7517, 0.7498, 0.7471], ["Hf", "1a", 0.7626, 0.7446, 0.2379], ["Hf", "1a", 0.7681, 0.2488, 0.2587], ["Hf", "1a", 0.9961, 0.9957, 0.4951], ["O", "1a", 0.03, 0.2372, 0.3832], ["O", "1a", 0.0299, 0.7429, 0.1284], ["O", "1a", 0.0361, 0.1904, 0.6475], ["O", "1a", 0.0597, 0.7839, 0.6298], ["O", "1a", 0.2463, 0.4904, 0.8886], ["O", "1a", 0.259, 0.4827, 0.134], ["O", "1a", 0.2583, 0.965, 0.4117], ["O", "1a", 0.2661, 0.5382, 0.3762], ["O", "1a", 0.2682, 0.033, 0.1518], ["O", "1a", 0.2802, 0.9832, 0.8658], ["O", "1a", 0.2915, 0.4758, 0.6413], ["O", "1a", 0.4662, 0.7609, 0.1102], ["O", "1a", 0.4711, 0.162, 0.6562], ["O", "1a", 0.471, 0.7709, 0.6182], ["O", "1a", 0.4696, 0.2581, 0.4041], ["O", "1a", 0.5286, 0.2634, 0.1401], ["O", "1a", 0.5296, 0.2754, 0.8896], ["O", "1a", 0.5374, 0.7614, 0.3682], ["O", "1a", 0.5383, 0.6699, 0.8578], ["O", "1a", 0.7175, 0.9832, 0.8701], ["O", "1a", 0.728, 0.4824, 0.6455], ["O", "1a", 0.7385, 0.4873, 0.3597], ["O", "1a", 0.7408, 0.9871, 0.1368], ["O", "1a", 0.7506, 0.0402, 0.386], ["O", "1a", 0.7503, 0.5409, 0.0928], ["O", "1a", 0.7611, 0.9759, 0.6224], ["O", "1a", 0.9502, 0.2882, 0.8802], ["O", "1a", 0.9688, 0.6961, 0.8658], ["O", "1a", 0.9758, 0.7692, 0.3673], ["O", "1a", 0.9875, 0.2746, 0.1409]], "relaxed_in": "r²SCAN", "before_relaxation": {"source": "a calculated one from the Open Quantum Materials Database", "space_group": "P1", "cell": {"a": 7.179, "b": 7.29, "c": 10.155, "alpha": 90.58, "beta": 90.58, "gamma": 90.09}, "sites": [["Ca", "1a", 0, 0, 0], ["Ca", "1a", 0.0097, 0.502, 0.5103], ["Hf", "1a", 0.0155, 0.4987, 0.0167], ["Hf", "1a", 0.25, 0.7659, 0.2568], ["Hf", "1a", 0.2534, 0.2651, 0.2656], ["Hf", "1a", 0.2563, 0.2542, 0.7653], ["Hf", "1a", 0.264, 0.717, 0.7612], ["Hf", "1a", 0.4895, 0.5013, 0.0168], ["Hf", "1a", 0.503, 0.5268, 0.4909], ["Hf", "1a", 0.5053, 0.0233, 0.0201], ["Hf", "1a", 0.5164, 0.0008, 0.4941], ["Hf", "1a", 0.7445, 0.2121, 0.7491], ["Hf", "1a", 0.752, 0.7499, 0.7467], ["Hf", "1a", 0.762, 0.7463, 0.2381], ["Hf", "1a", 0.7675, 0.2505, 0.2584], ["Hf", "1a", 0.9959, 0.9957, 0.4944], ["O", "1a", 0.0274, 0.2387, 0.3836], ["O", "1a", 0.0278, 0.744, 0.1277], ["O", "1a", 0.0348, 0.1926, 0.6466], ["O", "1a", 0.0596, 0.7846, 0.6299], ["O", "1a", 0.2467, 0.4887, 0.89], ["O", "1a", 0.2582, 0.4855, 0.1363], ["O", "1a", 0.258, 0.9691, 0.41], ["O", "1a", 0.2654, 0.5362, 0.3777], ["O", "1a", 0.2676, 0.0312, 0.1507], ["O", "1a", 0.2798, 0.9834, 0.8653], ["O", "1a", 0.2911, 0.4757, 0.6421], ["O", "1a", 0.469, 0.7606, 0.1109], ["O", "1a", 0.4704, 0.162, 0.6561], ["O", "1a", 0.471, 0.7712, 0.6185], ["O", "1a", 0.4741, 0.2581, 0.4036], ["O", "1a", 0.5251, 0.2635, 0.1409], ["O", "1a", 0.5309, 0.2748, 0.8901], ["O", "1a", 0.535, 0.7611, 0.3682], ["O", "1a", 0.5382, 0.6695, 0.8582], ["O", "1a", 0.7182, 0.9822, 0.8697], ["O", "1a", 0.728, 0.482, 0.6464], ["O", "1a", 0.7394, 0.4896, 0.361], ["O", "1a", 0.7413, 0.9896, 0.1356], ["O", "1a", 0.7511, 0.0363, 0.3835], ["O", "1a", 0.7508, 0.5371, 0.0951], ["O", "1a", 0.7611, 0.9765, 0.6215], ["O", "1a", 0.9513, 0.2873, 0.8801], ["O", "1a", 0.9707, 0.6958, 0.8657], ["O", "1a", 0.9783, 0.768, 0.3672], ["O", "1a", 0.9894, 0.2728, 0.1408]]}}, "notes_on_the_results": {"notes": ["Through its 8 O, each Ca shares edges with 12 Hf. Through its 7 to 8 O, each Hf shares edges with 0 to 2 Ca and 6 to 10 Hf, and corners with 0 to 5 Hf.", "No moments survive from a start with parallel spins.", "The band gap is indirect, from the zone-boundary point k = (0.5, −0.5, 0) to Γ. The least direct gap lies at Γ. Here k is in the reciprocal axes of the conventional cell."]}, "run_times": {"relaxation_and_ground_state": ["The learned potential PET-MAD, first guess at the structure, which DFT may not use (46 atoms): 19 s on 4 vCPUs (Intel Xeon).", "r²SCAN single point (46 atoms, 24 k-points, spin-polarised): 52 s on 16 vCPUs (Intel Xeon).", "r²SCAN single point (46 atoms, 72 k-points): 5 s on one H100 GPU.", "r²SCAN single point (46 atoms, 12 k-points): 25 s on 4 vCPUs (AMD EPYC 9R45).", "r²SCAN relaxation (46 atoms, 24 k-points, 7 steps): 77 s on 16 vCPUs (AMD EPYC).", "r²SCAN single point with band energies (46 atoms, 24 k-points, bands at 72 k-points): 74 s on 16 vCPUs (AMD EPYC).", "r²SCAN single point with band energies, 2 runs (46 atoms, 24 k-points): 3.0 min (bands at 29 k-points) and 3.5 min (bands at 15 k-points) on 4 vCPUs (Intel Xeon).", "r²SCAN+SOC single point with band energies (46 atoms, 12 k-points, bands at 11 k-points): 95 s on 16 vCPUs (AMD EPYC).", "Together these used 1.8 vCPU-hours and 5 s of an H100."]}}